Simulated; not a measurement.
{"step": "AlCpI* → Al(Cp)* + I*", "abbreviations": {"Cp": "cyclopentadienyl, C5H5"}, "face": "RhAl(110)", "about": "Part of a network of reactions for the thermal atomic layer deposition of RhAl on itself. The slab was cut from the crystal at rev-vdW-DF2's lattice (a = 2.990 Å), and is 6.4 Å thick, with its lowest 50% of atoms held and Al and Rh outermost. In rev-vdW-DF2 it had the lowest surface energy of 8 endings of 5 low-index faces that aren't polar, each in its smallest cell, at chemical potentials midway between those of the film's equilibria with its two neighbouring solids. In rev-vdW-DF2's tests of this slab with Cl, CO and an adatom, a finer k-mesh than the energies' moved an energy of adsorption by up to 0.04 eV (2.3%), a wider cell (where the site was the same) by 0.009 eV (0.5%), and more held layers by 0.06 eV (3.7%), where the percentages are of those energies' mean size.", "method": "Plane-wave PAW DFT in our DFT code. rev-vdW-DF2 made the structures and vibrations, from starts that learned potentials proposed, and r²SCAN+rVV10, optB88-vdW and RPBE are single points on those structures. optB88-vdW is close kin to rev-vdW-DF2, so their agreement shows little, and RPBE has no dispersion, so it binds large fragments too weakly. A star marks what is adsorbed. Each fragment is alone in its cell on a clean face, where a film that grows is crowded and rough. Energies are electronic, with no zero-point energy unless they say so. The slab is Al32Rh32, with its lowest 32 atoms held, in a cell of 1.01 nm² by 25 Å, with a dipole correction. Its k-mesh is 2×2 shifted for structures and 3×3 for energies, which are extrapolated from a Gaussian smearing of 0.2 eV. Each energy had a search for lower electronic states. rev-vdW-DF2's also tested for a magnet, and the other methods have spin only where it found one. Wavenumbers are with the slab held still, so by the reduced mass the stretch of a bond to one of its atoms is too low, by up to about half where that atom is much the lighter. Reactants and products are each at their lowest found, and apart, from runs that aren't among those timed here. Atoms count as bonded within 1.22 times the sum of their covalent radii plus 0.1 Å, and hollows of different stacking aren't told apart.", "search": "The learned potential PET-MAD began 18 scans and 40 guesses with the bonds half made, and refined the lowest, which it also tried at 24 other places. Another learned potential climbed from 32 copies of the lowest tops. A second search began from a low pose of AlCpI* that DFT had relaxed, and DFT also tried pulling that apart. DFT tried 3 of the lowest paths, and a lower one may exist. Moves between sites and conformers are taken to be faster than the step. One calculator jumped between all these structures, which is the likely cause of any warning on its trajectory's energy.", "known_errors": ["Against 15 barriers of small molecules on Ru, Rh, Ir and NiAl, derived from measurements (three are those of functionals that match molecular beams, one of them RPBE), the mean absolute error was 0.41 eV (46% of the mean size) in rev-vdW-DF2, 0.50 (55%) in r²SCAN+rVV10, 0.35 (39%) in optB88-vdW and 0.16 (18%) in RPBE. On average rev-vdW-DF2 put the 7 from the gas 0.56 eV (77%) too low, the 5 splittings on the surface 0.29 eV (31%) too low and the 3 recombinations 0.28 eV (22%) too high. In rev-vdW-DF2, 29 differences between them of over 0.2 eV (0.87 on average) were 58% off, and 86% had the right sign. So rev-vdW-DF2 missed our pass mark (0.2 eV and 25%, with differences under 50% off and 85% right in sign). RPBE met it. Trends between faces are barely tested. No measured case had a halogen, a precursor or a large ligand, or was on Mo or a silicide.", "In all 26 whole reactions that were checked against tabulated enthalpies (of metal halides, carbonyls and RuO₄), all four methods put the way from the gaseous precursor to the film too far uphill, by a mean 1.6 to 1.9 eV a molecule (47% to 57% of the mean size). Their spread doesn't show this error, and how it's shared among the steps is unknown.", "A random 162 steps were searched again on PET-MAD alone, about three times as hard and from another seed. In rev-vdW-DF2 its top was over 0.1 eV lower (about 14% of a typical barrier) in 24, and that much higher in 11. Only 10 of the lower ones were converged saddles that lead to the products, and those were at most 0.5 eV lower.", "As a test of the program alone, VASP made r²SCAN+rVV10 single points on the same structures for 1099 steps of smaller fragments without spin. Its barriers differed from our DFT code's by a mean 0.004 eV (0.6% of their mean size), and by at most 0.03."], "outcome": "The top is a saddle that was converged on DFT's forces, with a negative curvature along its mode. DFT relaxations from its two sides gave the structures before and after it. Those could stop at 0.05 eV/Å, so either may be a shelf and no true minimum. The Al–I distance is already 3.33 Å in the minimum before this saddle, which is past what counts as a bond. DFT also followed that first stretch, and its top lies 0.07 eV lower in rev-vdW-DF2, though that is no converged saddle.", "top_above_the_reactants_eV": {"rev-vdW-DF2": 0.4, "r²SCAN+rVV10": 0.51, "optB88-vdW": 0.41, "RPBE": 0.71, "range": "0.31 eV, 61% of their mean size (0.11 eV without RPBE)"}, "reaction_energy_eV": {"rev-vdW-DF2": -0.58, "r²SCAN+rVV10": -0.61, "optB88-vdW": -0.66, "RPBE": -1.05, "range": "0.47 eV, 65% of their mean size (0.08 eV without RPBE)", "signs": "agree"}, "rates": {"about": "By transition-state theory, at kT/h over the highest in free energy of the top and the two sides, with no tunnelling, diffusion or count of equivalent paths. Where two fragments meet, a constant is per site, and is to be multiplied by both coverages. The adsorbate's atoms vibrate harmonically on a rigid slab, with imaginary modes and those under 50 cm⁻¹ raised to that, which understates the entropy of what is loosely bound.", "°C": [200, 300, 400], "forward": {"rev-vdW-DF2_zero_point_change_to_the_top_eV": -0.01, "rev-vdW-DF2_prefactor_over_the_top_at_300_°C_per_s": "1.5e+12", "log10_rate_constant_per_s": {"rev-vdW-DF2": [8.0, 8.8, 9.3], "r²SCAN+rVV10": [6.9, 7.8, 8.5], "optB88-vdW": [8.0, 8.7, 9.2], "RPBE": [4.8, 6.1, 7.0], "range": [3.2, 2.7, 2.3], "range_without_RPBE": [1.1, 1.0, 0.8]}}, "backward": {"rev-vdW-DF2_zero_point_change_to_the_top_eV": -0.06, "rev-vdW-DF2_prefactor_over_the_top_at_300_°C_per_s": "3.4e+10", "log10_rate_constant_per_s": {"rev-vdW-DF2": [0.8, 2.5, 3.6], "r²SCAN+rVV10": [-0.7, 1.3, 2.6], "optB88-vdW": [-0.2, 1.6, 2.9], "RPBE": [-7.5, -4.4, -2.2], "range": [8.3, 6.9, 5.8], "range_without_RPBE": [1.5, 1.2, 1.0]}}}, "in_rev-vdW-DF2": {"apart": {"AlCpI*": "Al to 2 Al and 2 Rh; C to 1 Rh (×4); C to 1 Al", "Al(Cp)*": "Al to 2 Al and 2 Rh", "I*": "I to 1 Al and 2 Rh"}, "along_the_path": {"before": {"eV_against_the_top_on_the_structures_mesh": -0.07, "parting_Al1–I12_Å": 3.33, "bonded": "Al to 1 Al and 2 Rh; C to 1 Rh (×4); I to 1 Al and 2 Rh"}, "top": {"eV_against_the_top_on_the_structures_mesh": 0.0, "parting_Al1–I12_Å": 4.18, "bonded": "Al to 1 Al and 2 Rh; C to 1 Rh (×4); I to 1 Rh"}, "after": {"eV_against_the_top_on_the_structures_mesh": -0.3, "parting_Al1–I12_Å": 6.0, "bonded": "Al to 1 Al and 2 Rh; C to 1 Rh (×4); I to 1 Al and 2 Rh"}}, "at_the_top": {"bonds_to_the_slab_Å": {"Al1–Rh(s)": [2.42, 2.48], "Al1–Al(s)": [2.58], "C2–Rh(s)": [2.33], "C4–Rh(s)": [2.25], "C6–Rh(s)": [2.25], "C8–Rh(s)": [2.34], "I12–Rh(s)": [2.72]}, "own_bonds_Å": {"C2–C4": 1.43, "C4–C6": 1.49, "C6–C8": 1.43, "Al1–C10": 2.1, "C2–C10": 1.52, "C8–C10": 1.52}, "bader_charge_e": 0.24, "bader_charges_e": {"Al1": 1.49, "C2": -0.12, "C4": -0.14, "C6": -0.13, "C8": -0.12, "C10": -0.59, "I12": -0.39}, "work_function_eV": {"clean": 5.05, "with_it": 4.29}, "d_band_centre_of_the_bonded_atoms_when_clean_eV": -1.61, "largest_move_of_a_slab_atom_Å": 0.29, "wavenumbers_cm-1": "7i 20 109 132 133 149 187 215 298 299 312 368 545 571 744 753 796 804 857 906 910 946 949 963 1032 1044 1132 1222 1289 1315 1359 2840 3044 3071 3083 3089", "structure_Å": "Al1 0.00 0.00 1.74; C2 3.00 -0.73 2.18; H3 3.38 0.21 2.58; C4 3.84 -1.88 2.05; H5 4.87 -1.92 2.41; C6 2.97 -3.08 2.06; H7 3.34 -4.05 2.42; C8 1.62 -2.66 2.18; H9 0.84 -3.32 2.58; C10 1.58 -1.17 2.47; H11 1.43 -1.06 3.57; I12 -2.63 -3.14 2.55; Al(s) 1.27 -0.96 -0.29; Rh(s) 0.37 1.50 -0.13; Rh(s) -1.32 -0.90 -0.16; Rh(s) 3.79 -0.97 -0.01; Rh(s) 2.10 -3.33 -0.01; Rh(s) -3.08 -3.30 -0.12"}}, "doubts": ["Some of these results are doubtful; see the notes after them."], "notes_on_the_results": {"doubts": ["AlCpI* has a ring that lies on the slab, and holds its Al by only one carbon, so it's well on the way to splitting."]}, "run_times": ["a search for a fragment's poses with the learned potential PET-MAD (76 atoms): 498 s on 16 vCPUs (AMD EPYC).", "a search for a step's saddles with the learned potential PET-MAD, 2 runs (76 atoms): 628 to 1,465 s each on 16 vCPUs (AMD EPYC, Intel Xeon).", "rev-vdW-DF2 search for a saddle and its ends in our DFT code, with the learned potential PET-MAD choosing the steps, 5 runs (76 atoms): 243 to 551 s each on 16 vCPUs (AMD EPYC, Intel Xeon).", "rev-vdW-DF2 relaxation of a slab in our DFT code (64 atoms): 21 s on 16 vCPUs (AMD EPYC).", "rev-vdW-DF2 single point on a slab in our DFT code, with a search for lower electronic states, 3 runs (64 to 76 atoms): 12 to 328 s each on 16 vCPUs (AMD EPYC, Intel Xeon).", "r²SCAN+rVV10 single point on a slab in our DFT code, with a search for lower electronic states, 2 runs (64 to 76 atoms): 72 to 105 s each on 16 vCPUs (AMD EPYC).", "optB88-vdW single point on a slab in our DFT code, with a search for lower electronic states, 2 runs (64 to 76 atoms): 21 to 40 s each on 16 vCPUs (AMD EPYC).", "RPBE single point on a slab in our DFT code, with a search for lower electronic states, 2 runs (64 to 76 atoms): 18 to 50 s each on 16 vCPUs (AMD EPYC, Intel Xeon).", "searches for saddles and their ends with a learned potential, and not DFT (76 atoms): 28 s on one shared H100.", "rev-vdW-DF2 force constants of an adsorbate by finite differences in our DFT code, 2 runs (76 atoms): 378 to 419 s each on 16 vCPUs (AMD EPYC)."]}